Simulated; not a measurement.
{"formula": "LiZr2(AsO4)3", "space_group": "R-3c", "property": "Bader charges", "method": {"name": "r²SCAN, with Bader's analysis of the density", "program": "our DFT code", "known_error": "In our tests on over 100 crystals, our DFT code's and VASP's mean charges of an element differed by 0.01 e in the median, and by about 0.3 e at most, in perchlorates, where our DFT code's match a calculation with all the electrons."}, "notes": ["A Bader charge is not an oxidation state: in a salt it's usually smaller, and in an alloy it also counts how the atoms share the space.", "Our own script averages the atoms' charges, and gives any maximum of the density on a bond between two like atoms of a non-metal or metalloid to those atoms.", "The remaining notes are on the crystal's structure and ground state.", "A real form can lie above another if it is made at high pressure or temperature. DFT can also misrank two forms, as r²SCAN puts rutile above anatase, and hcp Co above bcc.", "The gap in r²SCAN is typically 20 to 30% too narrow, by our tests."], "caution": "The crystal's structure or ground state is in some doubt; see the notes after the results.", "structure": {"cell": {"a": 9.205, "c": 22.167}, "sites": [["Li", "6b", 0, 0, 0], ["Zr", "12c", 0, 0, 0.1404], ["As", "18e", 0.2947, 0, 0.25], ["O", "36f", 0.0038, 0.1902, 0.3113], ["O", "36f", 0.0186, 0.1809, 0.9229]], "relaxed_in": "r²SCAN", "starting_structure": "a calculated one from the Materials Project"}, "values": {"mean_charges_e": {"Li": 0.94, "Zr": 2.79, "As": 2.93, "O": -1.27}, "mean_basin_volumes_Å3": {"Li": 4.0, "Zr": 10.1, "As": 7.8, "O": 17.8}}, "ground_state": {"method": "r²SCAN", "program": "our DFT code", "energy_above_hull_meV_per_atom": 16, "magnetic_order": "none"}, "notes_on_the_results": {"notes": ["The basins leave out 4% of the cell, where the density is under 0.001 electrons per bohr³.", "The remaining notes are on the crystal's structure and ground state.", "The crystal lies 16 meV per atom above another structure of this formula, one from the Materials Project in space group P2_1/c."]}, "run_times": {"this_property": ["Our DFT code, r²SCAN single point with Bader charges (36 atoms, 4×4×4 k-mesh): 22 s on 16 vCPUs (AMD EPYC)."]}}